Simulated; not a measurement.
{"formula": "CuAu3F9", "space_group": "C222_1", "property": "a calculation that gave no result", "of": {"calculation": "magnetocrystalline anisotropy", "settings": {"functional": "r2SCAN", "self-consistent": false}}, "method": {"name": "magnetocrystalline anisotropy, for the crystal as relaxed in r²SCAN", "program": "dft"}, "notes": ["The remaining notes are on the crystal's structure and ground state.", "r²SCAN can choose the wrong magnetic order, or give one to a crystal that really has none."], "caution": "The crystal's structure or ground state is in some doubt; see the notes after the results.", "structure": {"cell": {"a": 9.136, "b": 12.258, "c": 6.788}, "sites": [["Cu", "4a", 0.2452, 0, 0], ["Au", "4a", 0.7507, 0, 0], ["Au", "8c", 0.0075, 0.2527, 0.5586], ["F", "4b", 0, 0.2811, 0.25], ["F", "8c", 0.0588, 0.1035, -0.0041], ["F", "8c", 0.0797, 0.4028, 0.5829], ["F", "8c", 0.2432, 0.1429, 0.3841], ["F", "8c", 0.2453, 0.4297, 0.2546]], "relaxed_in": "r²SCAN", "starting_structure": "a calculated one from the Alexandria database"}, "ground_state": {"method": "r²SCAN", "program": "dft", "energy_above_hull_meV_per_atom": 65, "magnetic_order": "ferromagnetic", "kind_of_order_is_decided_in_this_method": false}, "notes_on_the_results": {"notes": ["The anisotropy is not settled, since the spins' response to spin–orbit coupling could not be solved in second variation. Self-consistent runs, which don't need that response, weren't made.", "The remaining notes are on the crystal's structure and ground state.", "The magnetic order is undecided, since the lowest states are too close to rank with confidence.", "Without a U, the gap in r²SCAN of a compound with moments on an open d shell can be several times too narrow."]}, "run_times": {"this_calculation": ["r²SCAN single point with force-theorem magnetic anisotropy, stopped by an error (26 atoms, 36 k-points, spin-polarised): 81 s on 16 vCPUs (AMD EPYC).", "r²SCAN single point (26 atoms, 36 k-points, spin-polarised): 1.9 min on 4 vCPUs (AMD EPYC).", "pymatgen, Ewald sums of magnetic dipoles: 1 s on 4 vCPUs (AMD EPYC).", "Together these used 29 vCPU-minutes."]}}